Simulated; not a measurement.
{"formula": "Y3Ni8Pd", "space_group": "R3m", "property": "magnetic ground state among collinear orders", "method": {"name": "r²SCAN", "program": "dft", "known_error": "On metals of V to Ni other than oxides and halides in our tests, it told rightly whether a magnet has a net moment or is an antiferromagnet in 82 of 96, made strong magnets' net moments 14% too large on average, and gave moments to 13 of 22 that have no magnetic order. Its competing phases and elements may have used any of our builds. Put on one zero, their energies agreed within 0.13 meV per atom in nine of ten, but about one magnetic run in fifty ended in another state."}, "notes": ["The moments are spins alone, and a site's is that within a sphere whose radius is about 0.4 of its atom's shortest bond.", "A label such as Y1 counts that element's sites, in the structure's order.", "Moments that are too large can reverse the polarisation's sign, as they do in iron.", "In our tests r²SCAN made most magnetic metals' net moments too large, a few by over half. A weak moment can be several times too large, and even a large one may not be real."], "caution": "Some of these results are doubtful; see the notes after them.", "values": {"magnetic_order": "ferromagnetic", "kind_of_order_is_decided_in_this_method": true, "net_moment_μB_per_formula_unit": 1.71, "magnetisation_T": 0.12, "site_moments_μB": {"Y1": -0.04, "Y2": -0.05, "Y3": -0.05, "Ni1": 0.37, "Ni2": 0.26, "Ni3": 0.26, "Ni4": 0.28}, "spin_polarisation_at_fermi_level_percent": -48, "list_of_orders": [{"order": "parallel spins", "energy_meV_per_magnetic_atom": 0}, {"order": "no moments", "energy_meV_per_magnetic_atom": 5.6}]}, "structure": {"cell": {"a": 4.947, "c": 24.354}, "sites": [["Y", "3a", 0, 0, 0], ["Y", "3a", 0, 0, 0.1308], ["Y", "3a", 0, 0, 0.5189], ["Ni", "3a", 0, 0, 0.3201], ["Ni", "3a", 0, 0, 0.82], ["Ni", "9b", 0.1676, 0.8324, 0.4026], ["Ni", "9b", 0.1687, 0.8313, 0.9037], ["Pd", "3a", 0, 0, 0.6381]], "relaxed_in": "r²SCAN", "starting_structure": "a calculated one from the Alexandria database"}, "ground_state": {"method": "r²SCAN", "program": "dft", "energy_above_hull_meV_per_atom": 55}, "notes_on_the_results": {"notes": ["By their coarse meshes of k-points, the list's energies can be several meV off.", "The polarisation is averaged over about 0.1 eV, and is negative since it favours the minority spin.", "DFT often gives a metal weak moments that the real one lacks, so this one's may not be real.", "This is the lowest state found from eight collinear starts. The list's distances and energies, per Ni, are from rougher runs with fewer k-points, on the structure relaxed from parallel spins. With the full k-points, and relaxed only where that promised a gain, the best other state lies 5.0 meV per Ni higher."]}}